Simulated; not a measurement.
{"property": "formation energy and charge levels of a defect in a 2D semiconductor or insulator", "host": "monolayer MoSe₂ (2H)", "formula": "MoSe2", "defect": "an adatom of Ta", "symbol": "Ta_ad", "series": ["Adatoms on monolayer MoSe₂, with what is put in changing", "Monolayers with Ta as an adatom, with the host changing"], "method": "Plane-wave PAW DFT in our DFT code, on a free-standing monolayer that repeats only in its plane, with no symmetry and no vibrations. r²SCAN+rVV10 made 140 rough relaxations in a cell of 48 sites at one k-point, from different sites, remade bonds, random moves and net spins, and from the lowest neutral shapes among 120 relaxations in a learned potential. The search had no starts from the learned potential PET-MAD. In 3,051 other cases its starts gave a neutral form over 0.1 eV (4% of a typical gap) below the other first starts' in 1.0%, and such a form of another defect in 2.4%. That test covered only neutral states. r²SCAN+rVV10 relaxed the lowest few at each charge in the main cell of 108 sites at Γ, and HSE06, which has no dispersion here, relaxed the lowest few of those, and each charge's shape at the next. r²SCAN+rVV10 also tried HSE06's lowest. rev-vdW-DF2 relaxed only r²SCAN+rVV10's lowest, or failing that HSE06's. Each of these three functionals has its own lattice, which is held. Forces were brought under 0.025 eV/Å. The charges from −2 to +2 were tried. The screened hybrid is a single point on HSE06's structure. It is r²SCAN with a share of exact exchange that follows the sheet's calculated screening, from 6% at short range to 100% at long range. Spin–orbit coupling is only in the values that name it, which are single points with any moment along the normal. Each listed charge's lowest state in the main cell was tested by our DFT code's search for lower electronic states. A charged cell is corrected to a lone defect by our own form of the dielectric-slab correction (after Komsa and others, Phys. Rev. X 4, 031044), with r²SCAN+rVV10's static polarisabilities and the far atoms' potentials.", "lab_check_and_known_error": "This kind missed its lab check for levels, sites and ionisation energies, and passed it for the type of doping. The levels were measured by tunnelling in Mo and W dichalcogenides on substrates, while these sheets are free, and are themselves uncertain by 0.1 to 0.35 eV. With spin–orbit shifts added, HSE06's one-electron levels missed 21 measured depths by 0.30 eV on average (14% of the gap, against a mark of 10%), mostly by being shallower, and ordered 87% of clearly different pairs rightly. Its charge transition levels missed 12 by 0.29 eV (15%), the screened hybrid's by 0.27 (14%), and both ordered only 55% rightly. HSE06 had the measured type of doping in 24 of 26 cases, and the site, shape or spin in 10 of 14, some of them measured on thicker crystals, and two hosts' ionisation energies missed by 3% on average. Before doubtful measurements were set aside those were 25 of 29, 10 of 15 and, for three hosts, 6%. No formation energy was checked against a measurement. In r²SCAN+rVV10, and mostly in Mo and W dichalcogenides, a cell about twice as large moved formation energies and levels by 0.02 eV on average (under 1% of the mean energy or gap), though a shallow carrier's can move by 0.2. In that functional VASP repeated 49 formation energies to 0.02 eV on average (0.7% of their mean size), and 99 levels to under 0.01 eV (0.3% of the gap). In 59 cases from across this kind, a search with three times the starts found an HSE06 state that was over 0.1 eV lower (4% of a typical gap) at 10 of 195 charges, by up to 0.85 eV, though at none in a Mo or W dichalcogenide.", "definitions": "A defect counts as named while its guests stay near their sites and no other atom leaves its own by most of a bond. Other defects of the same atoms, such as swaps, weren't searched in full. Charge transition levels are thermodynamic, between the lowest shapes and spins found at each charge, and include the weakly screened energy of charging a sheet in vacuum. Of the band gaps, only the screened hybrid's and G₀W₀'s have that energy too, so a level just beyond another method's edge (a negative depth) can be inside a free sheet's gap. The screened hybrid's depths can be a few tenths of an eV too large, as its gap is mostly wider than G₀W₀'s and lacks spin–orbit coupling. A substrate or a dielectric would narrow the gap, and make donors and acceptors shallower. A carrier spreads over the cell if its mean weight on the outer half of the atoms is over 60% of that on all. A charge that is only such a carrier isn't counted, and a method that doesn't hold a charge has no value for its levels. A defect that is positive at mid-gap acts as a donor, and one that is negative as an acceptor, while a neutral one may still be a deep trap. There two charges are given where a level lies within 0.1 eV, and a neutral defect's spread carrier counts as given up. The screening length is 2π times the in-plane polarisability. One-electron levels are Kohn–Sham eigenvalues above that method's valence band, aligned by the far atoms with no charge correction. They're among the ten bands on either side of the last filled one, less those that spread over the cell. Without spin or spin–orbit coupling each holds two electrons. HSE06's solid reservoirs have r²SCAN+rVV10's cells, which are scaled to its own minimum unless they hold layers, chains or molecules. In a limit that is rich in one of the host's elements, the monolayer sets the other's, and no further compound is considered. A method in which the monolayer is unstable against its elements has no such limits. Heights count from the bent sheet, and nearest atoms are in Å from the defect's middle, with z along the normal. Moments are Hirshfeld's. A small v is a vacancy.", "notes": ["In HSE06 and r²SCAN+rVV10 neutral Ta_ad is metastable, since the same atoms are lower as another defect, which is described at the end. No barrier between them was calculated, and no other neutral value is of that form.", "At the charge +2, r²SCAN+rVV10 didn't hold a further hole at the defect.", "In HSE06 the level to the charge -1 lies well inside the conduction band, and isn't listed.", "In r²SCAN+rVV10 the level to the charge -2 lies well inside the conduction band, and isn't listed."], "host_values": {"lattice_constants_Å": {"HSE06": [3.281], "r²SCAN+rVV10": [3.304], "rev-vdW-DF2": [3.304]}, "bonds_in_HSE06_Å": {"Mo–Se": [2.51]}, "band_gap_eV": {"HSE06": 1.98, "screened hybrid": 2.44, "r²SCAN+rVV10": 1.57, "rev-vdW-DF2": 1.49, "r²SCAN+rVV10 with spin–orbit coupling": 1.46, "G₀W₀ from r²SCAN, on HSE06's structure": 2.18}, "valence_band_from_the_vacuum_eV": {"HSE06": -5.72, "screened hybrid": -5.99, "r²SCAN+rVV10": -5.58, "rev-vdW-DF2": -5.53, "r²SCAN+rVV10 with spin–orbit coupling": -5.48}, "static_screening_length_in_r²SCAN+rVV10_Å": 49.5, "carriers_trapped_by_the_perfect_sheet": {"about": "In the same cells and methods, the sheet with no defect was searched for a pair of holes or of electrons that traps itself, from joined atoms and broken bonds, and in HSE06 for a single carrier, from a few distortions. A positive depth means that they are lower trapped than in the band, and a negative one that the state is metastable. No barrier to trapping was calculated, and none of this was checked against a measurement.", "states": [{"carriers": "an electron", "structure_in_HSE06": "No bond is made or broken. The largest moment is 0.53 μB, on Mo.", "transition": "(0/-1)", "below_the_conduction_band_eV": {"HSE06": -0.29, "screened hybrid": -0.07}}]}, "formation_energy_eV_per_formula_unit": {"HSE06": -2.31, "r²SCAN+rVV10": -2.05, "rev-vdW-DF2": -1.85}}, "formation_energy_when_neutral_eV": {"caution": "Some of these results are doubtful; see the notes after them.", "from bcc Ta": {"HSE06": 4.99, "r²SCAN+rVV10": 4.96, "rev-vdW-DF2": 4.86}, "notes_on_the_results": {"caution": ["At the charge 0 the same atoms were 2.1 eV lower as another defect, in HSE06, which isn't counted."]}}, "energy_released_as_the_free_neutral_atom_joins_the_sheet_eV": {"HSE06": 2.57, "r²SCAN+rVV10": 3.34, "rev-vdW-DF2": 3.4}, "charge_with_the_Fermi_level_at_mid_gap": {"HSE06": "0", "screened hybrid": "+1 or 0", "r²SCAN+rVV10": "+1 or 0", "rev-vdW-DF2": "+1 or 0"}, "charges_stable_within_the_gap": {"HSE06": [1, 0], "screened hybrid": [1, 0]}, "charge_transition_levels": [{"transition": "(+1/0)", "caution": "Some of these results are doubtful; see the notes after them.", "from_the_vacuum_eV": {"HSE06": -4.84, "screened hybrid": -4.82, "r²SCAN+rVV10": -4.87, "rev-vdW-DF2": -4.86, "r²SCAN+rVV10 with spin–orbit coupling": -4.86}, "above_the_valence_band_eV": {"HSE06": 0.88, "screened hybrid": 1.17, "r²SCAN+rVV10": 0.71, "rev-vdW-DF2": 0.67, "r²SCAN+rVV10 with spin–orbit coupling": 0.62}, "below_the_conduction_band_eV": {"HSE06": 1.09, "screened hybrid": 1.27, "r²SCAN+rVV10": 0.86, "rev-vdW-DF2": 0.82, "r²SCAN+rVV10 with spin–orbit coupling": 0.85}, "notes_on_the_results": {"caution": ["At the charge +1 the same atoms were 1.5 eV lower as another defect, in HSE06, which isn't counted. At the charge 0 the same atoms were 2.1 eV lower as another defect, in HSE06, which isn't counted."]}}], "agreement_of_the_methods": "HSE06, r²SCAN+rVV10 and rev-vdW-DF2 agree on the sign of the formation energy from the elements, and span 0.13 eV, or 3% of the largest. HSE06, screened hybrid, r²SCAN+rVV10 and rev-vdW-DF2 agree on its charge at mid-gap, though a level lies close to there. From the vacuum, the 4 functionals' (+1/0) levels span 0.05 eV, or 3% of HSE06's gap.", "states": [{"charge": 1, "method": "HSE06", "net_spin_μB": 0, "structure": "One Ta lies 0.17 Å beyond the sheet's outer plane of atoms, in a hollow, with 3 Mo at 2.40 and 3.00 (×2) Å and 4 Se at 2.41 (×2), 2.66 and 2.71 Å. Of the host's atoms, these have drawn apart: Mo–Se from 2.51 to 3.72 Å (×2). The sheet bends by 0.1 Å across the cell.", "Bader_charges_e": ["Ta +1.29"], "one_electron_levels_in_the_gap_eV": {"HSE06": ["0.10: filled, 64% on Mo, 30% on Se, 6% on Ta", "1.59 (×2): empty, 52% on Mo, 31% on Se, 18% on Ta", "1.77: empty, 54% on Mo, 28% on Se, 17% on Ta", "1.90: empty, 65% on Mo, 28% on Se, 6% on Ta"], "r²SCAN+rVV10 with spin–orbit coupling": ["0.07 (×2): filled", "1.04 (×2): empty", "1.11 (×2): empty", "1.28 (×2): empty", "1.40 (×2): empty"]}, "charge_correction_eV": 0.75, "nearest_atoms": ["Ta 0.00 0.00 1.86", "Mo 0.00 0.93 -0.36", "Se -2.37 -0.13 2.31", "Se 2.37 -0.13 2.31", "Se 0.00 2.64 1.56", "Se 0.00 -2.71 1.89", "Mo -1.76 -1.80 0.22", "Mo 1.76 -1.80 0.22"]}, {"charge": 0, "method": "HSE06", "net_spin_μB": 1, "structure": "One Ta lies 0.09 Å beyond the sheet's outer plane of atoms, in a hollow, with 4 Mo at 2.38, 2.95, 3.09 and 3.87 Å and 4 Se at 2.42 (×2), 2.67 and 2.71 Å. Of the host's atoms, these have drawn apart: Mo–Se from 2.51 to 3.71 Å and Mo–Se from 2.51 to 3.76 Å. The sheet bends by 0.2 Å across the cell.", "largest_moments_μB": ["Mo 0.61", "Ta 0.17", "Mo 0.13", "Mo 0.09"], "Bader_charges_e": ["Ta +1.24"], "one_electron_levels_in_the_gap_eV": {"HSE06": ["0.26: up, filled, 56% on Mo, 34% on Se, 10% on Ta", "0.77: up, filled, 55% on Mo, 29% on Se, 16% on Ta", "1.79: up, empty, 52% on Mo, 33% on Se, 15% on Ta", "1.87: up, empty, 52% on Mo, 29% on Se, 19% on Ta", "1.95: up, empty, 68% on Mo, 29% on Se", "0.14: down, filled, 66% on Mo, 27% on Se, 7% on Ta", "0.29: down, filled, 58% on Mo, 33% on Se, 9% on Ta", "1.78: down, empty, 56% on Mo, 29% on Se, 15% on Ta", "1.89: down, empty, 59% on Mo, 29% on Se, 11% on Ta", "1.95: down, empty, 64% on Mo, 27% on Se, 9% on Ta"], "r²SCAN+rVV10 with spin–orbit coupling": ["0.08: filled", "0.23 (×2): filled", "0.79: filled", "1.25: empty", "1.30: empty", "1.35: empty", "1.39: empty", "1.43: empty"]}, "nearest_atoms": ["Ta 0.00 0.00 1.79", "Mo -0.06 1.00 -0.37", "Se 2.36 -0.17 2.25", "Se -2.36 -0.14 2.31", "Se 0.01 2.66 1.57", "Se 0.04 -2.71 1.88", "Mo -1.77 -1.80 0.25", "Mo 1.88 -1.89 0.24", "Se 1.77 -0.09 -1.58", "Se -1.81 -0.09 -1.63", "Mo -3.36 0.92 0.10"], "next_states_found": [{"higher_by_eV": {"HSE06": 0.95}, "net_spin_μB": 1, "structure": "One Ta lies 0.75 Å beyond the sheet's outer plane of atoms, in line with a site of Mo along the normal, with 3 Se at 2.35 and 2.44 (×2) Å and 3 Mo at 2.53 and 3.87 (×2) Å. Of the host's atoms, these have drawn apart: Mo–Se from 2.51 to 3.76 Å. The sheet bends by 0.2 Å across the cell."}]}], "lowest_neutral_shapes_of_the_search": [{"method": "r²SCAN+rVV10, roughly, in the small cell", "above_the_lowest_eV": 0.0, "net_spin_μB": 1, "structure": "One Ta lies 0.05 Å beyond the sheet's outer plane of atoms, in a hollow, with 5 Mo at 2.40, 2.97, 3.02 and 3.85 (×2) Å and 4 Se at 2.41 (×2), 2.66 and 2.72 Å. Of the host's atoms, these have drawn apart: Mo–Se from 2.53 to 3.77 Å and Mo–Se from 2.53 to 3.79 Å."}, {"method": "r²SCAN+rVV10, roughly, in the small cell", "above_the_lowest_eV": 0.73, "net_spin_μB": 5, "structure": "One Ta lies 1.53 Å beyond the sheet's outer plane of atoms, in line with a site of Mo along the normal, with 3 Se at 2.49 Å and 1 Mo at 3.15 Å."}, {"method": "r²SCAN+rVV10, roughly, in the small cell", "above_the_lowest_eV": 0.85, "net_spin_μB": 1, "structure": "One Ta lies 0.74 Å beyond the sheet's outer plane of atoms, in line with a site of Mo along the normal, with 3 Se at 2.34 and 2.43 (×2) Å and 2 Mo at 2.55 and 3.88 Å. Of the host's atoms, these have drawn apart: Mo–Se from 2.53 to 3.76 Å."}, {"method": "r²SCAN+rVV10, roughly, in the small cell", "above_the_lowest_eV": 1.41, "net_spin_μB": 5, "structure": "One Ta lies 1.67 Å beyond the sheet's outer plane of atoms, with 3 Se at 2.48 (×2) and 2.74 Å and 1 Mo at 3.65 Å."}], "the_same_neutral_atoms_as_another_defect": {"lower_by_eV": {"HSE06": 2.09, "r²SCAN+rVV10": 1.97}, "method": "HSE06", "net_spin_μB": 1, "structure": "One Se lies 2.28 Å outwards and 0.48 Å sideways from a site of Se, with 1 Ta at 2.31 Å. From it, that site's other neighbours are 3 Mo at 4.13 and 4.58 (×2) Å. One Ta lies 0.32 Å outwards and 0.74 Å sideways from a site of Se, with 5 Se at 2.31, 2.63 (×2) and 3.35 (×2) Å and 4 Mo at 2.67 (×2), 3.19 and 3.60 Å."}, "run_times": ["r²SCAN+rVV10 single point in our DFT code (48 atoms): 16 s on 4 vCPUs (AMD EPYC).", "r²SCAN+rVV10 rough relaxations of the search, up to eight in turn, in our DFT code, 26 runs (49 atoms): 151 to 7,965 s each on 4 vCPUs (AMD EPYC 9755).", "relaxations with a learned potential, and not DFT (49 atoms): 3 s on one shared H100.", "r²SCAN+rVV10 single point in our DFT code, 5 runs (108 to 109 atoms): 37 to 185 s each on 16 vCPUs (AMD EPYC, AMD EPYC 9755).", "r²SCAN+rVV10 relaxation in our DFT code, 16 runs (109 atoms): 137 to 728 s each on 16 vCPUs (AMD EPYC 9755, Intel Xeon 6975P-C).", "HSE06 single point in our DFT code (108 atoms): 18 s on one H200.", "HSE06 relaxation in our DFT code, 12 runs (109 atoms): 18 to 50 s each on one H100.", "r²SCAN+rVV10 search for a lower electronic state in our DFT code, 4 runs (109 atoms): 560 to 3,043 s each on 16 vCPUs (AMD EPYC 9755).", "HSE06 search for a lower electronic state in our DFT code, 4 runs (109 atoms): 46 to 82 s each on one H100.", "screened hybrid single point in our DFT code (108 atoms): 23 s on one H200.", "screened hybrid single point with a search for a lower electronic state in our DFT code, 3 runs (109 atoms): 52 to 202 s each on one H100.", "rev-vdW-DF2 single point in our DFT code (108 atoms): 30 s on 16 vCPUs (AMD EPYC).", "rev-vdW-DF2 relaxation with a search for a lower electronic state in our DFT code, 3 runs (109 atoms): 155 to 391 s each on 16 vCPUs (AMD EPYC 9755).", "r²SCAN+rVV10 spin–orbit single point in our DFT code (108 atoms): 14 s on one H200.", "r²SCAN+rVV10 spin–orbit single point with a search for a lower electronic state in our DFT code, 3 runs (109 atoms): 21 to 51 s each on one H100."]}